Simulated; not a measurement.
{"material": "Mo₃Ga on InP(110)", "family": "metallic compounds on III–V and II–VI semiconductors", "design": {"semiconductor": "InP", "face": "(110)", "contact": "Mo3Ga"}, "name": "Mo₃Ga on InP(110)", "semiconductor": "InP", "semiconductor_face": "(110)", "contact": "Mo3Ga", "contact_structure": "relaxed from COD 4003990", "contact_space_group": "Pm-3n", "spin": "none, so any magnetic order is left out", "terminating_element": null, "segregated_element": null, "method": "Periodic cells of alternating semiconductor and contact, each with two interfaces and its own orientation of the contact, which takes the strain. The learned potential PET-MAD chose each cell's endings and arrangement. Our DFT code then relaxed all but the semiconductor's middle in r²SCAN (PAW, 480 eV). A barrier joins r²SCAN's Fermi level to the bulk's HSE06 band edges through the electrostatic potential in that middle, with spin–orbit coupling in the valence edge. It and the interface energy are means of the cell's two interfaces. The interface energy is against the bulk semiconductor and the strained contact, whose strain energy is the learned potential's, at the chemical potentials given, which are in the middle of any range that is left free, and against the pure element for any added atoms. That with no reservoir has each cell at the potentials that favour it least, of those that the two crystals allow. A relaxation has settled once its forces are under 0.12 eV/Å and the next step promises under 0.03 eV, or once they are under 0.35 eV/Å and two steps have gained under 0.03 eV.", "check_against_measurements": {"summary": "This method failed its comparison with measurements on such contacts. Against 47 published barriers of cleanly laid contacts on III–V crystals, nearly all pure metals and two on an antimony-covered face, it was 0.30 eV off (root mean square), and 0.19 eV too low on average. The difference between two contacts on one crystal was 0.22 eV off, which is worse than the 0.17 eV of predicting none, though the difference between two semiconductors under one metal did beat that. These compounds, the ordered alloys and interface energies are unchecked. So these values are this method's, and aren't known to be a real contact's.", "properties": {}}, "notes": ["every interface is clean and at 0 K; the search lets the outer 3 to 4 Å of each crystal mix, which for a reactive metal can take up most or all of the contact, as that may be only 11 Å thick", "the search is short and can miss the lowest arrangement, and the barriers have no image lowering or band bending", "the k-mesh is shifted to leave out the zone's centre, so states at a band's very edge aren't sampled; a negative barrier means that the Fermi level lies in the band, and its size is rough", "VASP supplied the band edges' small steps from the k-mesh to the true extrema, and the spin–orbit shift"], "caution": "Some of these results are doubtful; see the notes after them.", "electron_barrier_eV": 0.42, "hole_barrier_eV": 0.91, "hse06_band_gap_eV": 1.34, "interface_energy_J_per_m2": 1.28, "interface_energy_with_no_reservoir_J_per_m2": 1.38, "values_are": "means over the cells", "cells_without_a_result": 0, "barrier_standard_error_eV": 0.1, "barrier_standard_error_is": "from the 0.14 eV by which such a contact's cells usually scatter", "chemical_potentials_against_the_elements_eV": {"In": -0.38, "P": -0.38, "Mo": -0.13, "Ga": -0.38}, "cells": [{"contact_face": "(110)", "contact_strains_percent": [3.5, 3.5], "area_angstrom2": 73.9, "formula": "Ga13In38Mo42P40", "electron_barrier_eV": 0.45, "hole_barrier_eV": 0.89, "interface_energy_J_per_m2": 1.2, "rough_electron_barriers_at_the_semiconductors_upper_and_lower_faces_from_the_field_in_its_middle_eV": [0.3, 0.59], "k_mesh": [4, 4, 1], "largest_force_eV_per_angstrom": 0.053, "relaxation_settled": true, "thickest_mixed_layer_angstrom": 1.6, "contact_atoms": 55, "contact_atoms_over_3.6_angstrom_from_the_semiconductors": 30, "structure_from_the_learned_potential": {"lattice_angstrom": [[4.174, 5.904, 0.0], [-8.349, 5.904, 0.0], [0.559, -4.66, 38.326]], "species": ["Ga", "Ga", "Ga", "Ga", "Mo", "Mo", "Mo", "Mo", "Mo", "Mo", "Mo", "Mo", "Mo", "Mo", "In", "P", "In", "P", "P", "P", "In", "P", "P", "In", "In", "In", "P", "In", "P", "P", "In", "P", "In", "P", "P", "In", "In", "In", "In", "In", "P", "P", "P", "In", "In", "In", "P", "P", "P", "In", "In", "In", "P", "P", "P", "In", "In", "In", "P", "P", "P", "In", "In", "In", "P", "P", "P", "In", "In", "In", "P", "P", "P", "In", "P", "P", "In", "In", "P", "In", "P", "P", "In", "P", "In", "Ga", "P", "P", "P", "In", "In", "In", "P", "Mo", "Mo", "Mo", "Mo", "Mo", "Mo", "Mo", "Mo", "Ga", "Ga", "Ga", "Ga", "Mo", "Mo", "Mo", "Mo", "Mo", "Mo", "Mo", "Mo", "Mo", "Mo", "Mo", "Mo", "Ga", "Ga", "Ga", "Ga", "Mo", "Mo", "Mo", "Mo", "Mo", "Mo", "Mo", "Mo", "Mo", "Mo", "Mo", "Mo"], "cartesian_positions_angstrom": [[1.92, 4.628, -16.747], [-6.392, 6.027, -16.7], [-2.285, 3.077, -16.655], [-2.21, 7.546, -16.652], [-0.728, 0.78, -15.77], [-3.711, 9.838, -15.753], [0.369, 6.832, -15.727], [-4.873, 3.811, -15.693], [-6.359, 8.307, -15.223], [-0.163, 3.728, -15.125], [-4.331, 6.871, -15.102], [-2.282, 5.288, -14.989], [2.336, 5.028, -14.164], [-6.826, 5.629, -14.048], [-1.926, 8.075, -13.752], [0.252, 1.743, -13.714], [-2.542, 2.607, -13.726], [-0.039, 5.579, -13.668], [-4.653, 9.002, -13.62], [-4.439, 5.044, -13.545], [-4.26, 11.499, -11.666], [2.063, 7.382, -11.417], [-2.24, 7.426, -11.296], [-4.708, 6.424, -11.178], [-0.101, 6.056, -11.135], [-6.115, 8.589, -9.605], [-4.188, 4.543, -9.42], [-2.096, 3.045, -9.408], [0.13, 4.277, -9.381], [-4.223, 10.369, -9.379], [-2.081, 8.989, -9.313], [2.066, 7.421, -7.33], [0.037, 5.87, -7.319], [-6.255, 7.387, -7.31], [-2.056, 7.377, -7.311], [-0.022, 0.049, -7.293], [-4.165, 5.922, -7.277], [-2.087, 8.855, -5.218], [-6.262, 8.855, -5.218], [-2.087, 2.952, -5.218], [-4.174, 4.428, -5.218], [-4.174, 10.331, -5.218], [0.0, 4.428, -5.218], [-4.174, 5.904, -3.131], [-4.174, 11.807, -3.131], [0.0, 5.904, -3.131], [-2.087, 7.38, -3.131], [-6.262, 7.38, -3.131], [2.087, 7.38, -3.131], [-2.087, 8.855, -1.044], [-6.262, 8.855, -1.044], [-2.087, 2.952, -1.044], [-4.174, 4.428, -1.044], [-4.174, 10.331, -1.044], [0.0, 4.428, -1.044], [-4.174, 5.904, 1.044], [-8.349, 5.904, 1.044], [0.0, 5.904, 1.044], [-2.087, 7.38, 1.044], [-6.262, 7.38, 1.044], [2.087, 7.38, 1.044], [-2.087, 8.855, 3.131], [-6.262, 8.855, 3.131], [-2.087, 2.952, 3.131], [-4.174, 4.428, 3.131], [-4.174, 10.331, 3.131], [0.0, 4.428, 3.131], [-4.174, 5.904, 5.218], [-8.349, 5.904, 5.218], [0.0, 5.904, 5.218], [-2.087, 7.38, 5.218], [-6.262, 7.38, 5.218], [2.087, 7.38, 5.218], [-2.091, 3.045, 7.254], [-4.23, 10.242, 7.278], [0.053, 4.42, 7.303], [-2.075, 8.88, 7.315], [-6.293, 8.764, 7.319], [-4.187, 4.48, 7.339], [0.124, 6.043, 9.239], [-6.389, 7.093, 9.276], [-2.019, 1.656, 9.346], [3.932, 5.708, 9.392], [-2.002, 7.394, 9.391], [-4.084, 5.87, 9.521], [1.249, 2.284, 11.158], [-3.536, 4.556, 11.712], [0.209, 5.487, 11.781], [-4.082, 8.414, 11.872], [-1.813, 2.342, 11.879], [-1.448, 7.844, 11.91], [2.937, 4.846, 11.948], [-6.368, 5.675, 12.69], [0.436, 3.552, 13.223], [-1.689, 5.063, 13.227], [-3.832, 6.419, 13.289], [-5.866, 7.998, 13.441], [-4.294, 3.473, 13.822], [0.881, 6.678, 13.828], [-3.153, 9.566, 13.835], [-0.062, 0.648, 13.978], [-1.69, 2.862, 14.807], [-1.712, 7.29, 14.815], [2.486, 4.413, 14.825], [-5.811, 5.753, 15.038], [-0.11, 5.118, 15.661], [-3.236, 5.039, 15.677], [-4.271, 8.092, 15.695], [0.884, 2.113, 15.716], [0.409, 8.029, 16.5], [-3.796, 10.974, 16.517], [-1.673, 9.461, 16.527], [2.497, 6.56, 16.499], [-2.202, 6.528, 17.403], [1.966, 3.614, 17.432], [-5.308, 6.611, 17.462], [-1.139, 3.623, 17.406], [-3.757, 8.769, 18.233], [0.414, 5.832, 18.249], [-3.765, 4.35, 18.222], [0.401, 1.381, 18.273], [-6.395, 5.048, 19.054], [-2.206, 2.126, 19.073], [-1.133, 8.056, 19.061], [3.012, 5.09, 19.074], [-1.672, 5.08, 19.963], [-5.852, 8.058, 19.959], [-3.75, 6.561, 19.957], [0.406, 3.612, 19.978], [-4.255, 3.623, 20.772], [-0.14, 0.672, 20.852], [-3.266, 9.5, 20.761], [0.943, 6.55, 20.851]]}, "structure_relaxed_in_r2scan": {"lattice_angstrom": [[4.174, 5.904, 0.0], [-8.349, 5.904, 0.0], [0.566, -4.68, 38.34]], "species": ["Ga", "Ga", "Ga", "Ga", "Mo", "Mo", "Mo", "Mo", "Mo", "Mo", "Mo", "Mo", "Mo", "Mo", "In", "P", "In", "P", "P", "P", "In", "P", "P", "In", "In", "In", "P", "In", "P", "P", "In", "P", "In", "P", "P", "In", "In", "In", "In", "In", "P", "P", "P", "In", "In", "In", "P", "P", "P", "In", "In", "In", "P", "P", "P", "In", "In", "In", "P", "P", "P", "In", "In", "In", "P", "P", "P", "In", "In", "In", "P", "P", "P", "In", "P", "P", "In", "In", "P", "In", "P", "P", "In", "P", "In", "Ga", "P", "P", "P", "In", "In", "In", "P", "Mo", "Mo", "Mo", "Mo", "Mo", "Mo", "Mo", "Mo", "Ga", "Ga", "Ga", "Ga", "Mo", "Mo", "Mo", "Mo", "Mo", "Mo", "Mo", "Mo", "Mo", "Mo", "Mo", "Mo", "Ga", "Ga", "Ga", "Ga", "Mo", "Mo", "Mo", "Mo", "Mo", "Mo", "Mo", "Mo", "Mo", "Mo", "Mo", "Mo"], "cartesian_positions_angstrom": [[1.942, 4.625, -16.775], [-6.432, 6.07, -16.729], [-2.291, 3.065, -16.68], [-2.212, 7.56, -16.684], [-0.758, 0.79, -15.773], [-3.685, 9.854, -15.782], [0.362, 6.794, -15.764], [-4.894, 3.895, -15.732], [-6.342, 8.333, -15.213], [-0.157, 3.746, -15.125], [-4.347, 6.867, -15.116], [-2.29, 5.299, -14.986], [2.255, 4.98, -14.18], [-6.824, 5.64, -14.031], [-1.93, 8.074, -13.787], [0.236, 1.745, -13.726], [-2.525, 2.594, -13.748], [-0.132, 5.642, -13.672], [-4.579, 9.048, -13.609], [-4.386, 5.002, -13.537], [-4.298, 11.526, -11.661], [2.009, 7.379, -11.441], [-2.259, 7.44, -11.326], [-4.726, 6.459, -11.183], [-0.152, 6.048, -11.115], [-6.092, 8.598, -9.574], [-4.181, 4.55, -9.441], [-2.11, 3.028, -9.411], [0.123, 4.255, -9.386], [-4.206, 10.378, -9.38], [-2.069, 8.989, -9.331], [2.058, 7.416, -7.327], [0.026, 5.862, -7.329], [-6.256, 7.382, -7.294], [-2.061, 7.381, -7.317], [-0.025, 0.048, -7.293], [-4.166, 5.909, -7.29], [-2.087, 8.855, -5.218], [-6.262, 8.855, -5.218], [-2.087, 2.952, -5.218], [-4.174, 4.428, -5.218], [-4.174, 10.331, -5.218], [0.0, 4.428, -5.218], [-4.174, 5.904, -3.131], [-4.174, 11.807, -3.131], [0.0, 5.904, -3.131], [-2.087, 7.38, -3.131], [-6.262, 7.38, -3.131], [2.087, 7.38, -3.131], [-2.087, 8.855, -1.044], [-6.262, 8.855, -1.044], [-2.087, 2.952, -1.044], [-4.174, 4.428, -1.044], [-4.174, 10.331, -1.044], [0.0, 4.428, -1.044], [-4.174, 5.904, 1.044], [-8.349, 5.904, 1.044], [0.0, 5.904, 1.044], [-2.087, 7.38, 1.044], [-6.262, 7.38, 1.044], [2.087, 7.38, 1.044], [-2.087, 8.855, 3.131], [-6.262, 8.855, 3.131], [-2.087, 2.952, 3.131], [-4.174, 4.428, 3.131], [-4.174, 10.331, 3.131], [0.0, 4.428, 3.131], [-4.174, 5.904, 5.218], [-8.349, 5.904, 5.218], [0.0, 5.904, 5.218], [-2.087, 7.38, 5.218], [-6.262, 7.38, 5.218], [2.087, 7.38, 5.218], [-2.102, 3.039, 7.263], [-4.217, 10.253, 7.28], [0.044, 4.41, 7.287], [-2.06, 8.88, 7.322], [-6.282, 8.776, 7.307], [-4.183, 4.502, 7.347], [0.104, 6.043, 9.206], [-6.387, 7.136, 9.28], [-2.038, 1.648, 9.367], [3.936, 5.727, 9.398], [-1.987, 7.432, 9.423], [-4.072, 5.919, 9.522], [1.283, 2.452, 11.085], [-3.565, 4.538, 11.674], [0.163, 5.456, 11.75], [-4.05, 8.411, 11.842], [-1.838, 2.335, 11.881], [-1.399, 7.817, 11.954], [2.963, 4.864, 11.974], [-6.263, 5.57, 12.68], [0.429, 3.492, 13.222], [-1.712, 5.048, 13.229], [-3.792, 6.428, 13.284], [-5.874, 7.963, 13.382], [-4.379, 3.622, 13.87], [0.942, 6.528, 13.855], [-3.175, 9.55, 13.884], [-0.026, 0.626, 13.984], [-1.72, 2.821, 14.807], [-1.681, 7.282, 14.836], [2.499, 4.362, 14.854], [-5.819, 5.797, 15.054], [-0.095, 5.078, 15.643], [-3.206, 5.034, 15.686], [-4.281, 8.066, 15.679], [0.879, 2.115, 15.733], [0.404, 8.02, 16.478], [-3.787, 10.963, 16.53], [-1.682, 9.469, 16.511], [2.499, 6.552, 16.497], [-2.19, 6.534, 17.402], [1.966, 3.598, 17.414], [-5.288, 6.603, 17.465], [-1.151, 3.586, 17.39], [-3.747, 8.769, 18.247], [0.417, 5.812, 18.233], [-3.76, 4.326, 18.228], [0.394, 1.367, 18.284], [-6.394, 5.051, 19.076], [-2.201, 2.118, 19.075], [-1.116, 8.028, 19.077], [2.994, 5.074, 19.09], [-1.665, 5.079, 19.973], [-5.853, 8.032, 19.961], [-3.754, 6.548, 19.951], [0.399, 3.607, 19.998], [-4.256, 3.597, 20.785], [-0.142, 0.658, 20.848], [-3.266, 9.512, 20.787], [0.948, 6.53, 20.839]]}}, {"contact_face": "(110)", "contact_strains_percent": [-2.4, -2.4], "area_angstrom2": 98.6, "formula": "Ga23In48Mo66P50", "electron_barrier_eV": 0.4, "hole_barrier_eV": 0.94, "interface_energy_J_per_m2": 1.35, "k_mesh": [4, 2, 1], "largest_force_eV_per_angstrom": 0.064, "relaxation_settled": true, "thickest_mixed_layer_angstrom": 1.4, "contact_atoms": 89, "contact_atoms_over_3.6_angstrom_from_the_semiconductors": 54, "structure_from_the_learned_potential": {"lattice_angstrom": [[8.349, 0.0, 0.0], [0.0, 11.807, 0.0], [0.86, -3.936, 38.436]], "species": ["Mo", "Mo", "Mo", "Mo", "Mo", "Mo", "Mo", "Mo", "Mo", "Mo", "Mo", "Mo", "Mo", "Mo", "Mo", "Mo", "Mo", "Mo", "P", "Ga", "Ga", "Ga", "Ga", "Ga", "P", "Mo", "P", "P", "In", "In", "In", "In", "P", "P", "In", "In", "In", "In", "P", "P", "In", "P", "In", "P", "P", "P", "In", "In", "In", "In", "In", "In", "P", "P", "P", "P", "In", "In", "In", "In", "P", "P", "P", "P", "In", "In", "In", "In", "P", "P", "P", "P", "In", "In", "In", "In", "P", "P", "P", "P", "In", "In", "In", "In", "P", "P", "P", "P", "In", "In", "In", "In", "P", "P", "P", "P", "P", "In", "In", "In", "P", "In", "P", "P", "In", "P", "P", "In", "P", "P", "In", "In", "In", "P", "In", "P", "In", "P", "In", "P", "P", "P", "Mo", "Mo", "Mo", "Mo", "Mo", "Mo", "Mo", "Mo", "Mo", "Mo", "Mo", "Ga", "Ga", "Ga", "Ga", "Ga", "Ga", "Mo", "Mo", "Mo", "Mo", "Mo", "Mo", "Mo", "Mo", "Mo", "Mo", "Mo", "Mo", "Mo", "Mo", "Mo", "Mo", "Mo", "Mo", "Ga", "Ga", "Ga", "Ga", "Ga", "Ga", "Mo", "Mo", "Mo", "Mo", "Mo", "Mo", "Mo", "Mo", "Mo", "Mo", "Mo", "Mo", "Mo", "Mo", "Mo", "Mo", "Mo", "Mo", "Ga", "Ga", "Ga", "Ga", "Ga", "Ga"], "cartesian_positions_angstrom": [[3.508, 1.426, -15.753], [0.712, 5.358, -15.635], [3.568, 10.344, -15.6], [6.336, 6.38, -15.589], [0.814, 2.447, -15.6], [6.294, 9.308, -15.531], [4.912, 3.896, -14.941], [6.334, 1.949, -14.936], [7.708, 11.8, -14.821], [0.741, 9.859, -14.779], [3.509, 5.856, -14.763], [2.126, 7.842, -14.727], [7.572, 4.288, -13.956], [2.09, 0.458, -13.881], [4.976, 11.5, -13.83], [4.884, 8.184, -13.736], [7.786, 7.405, -13.684], [2.316, 3.284, -13.719], [4.322, 1.995, -13.461], [1.414, 5.686, -13.115], [5.554, 5.65, -13.084], [3.011, 9.806, -13.051], [8.31, 2.016, -13.06], [6.846, 9.959, -12.944], [0.857, 8.883, -12.483], [0.584, 11.254, -12.092], [6.216, 7.776, -11.723], [1.842, 1.677, -11.578], [6.455, 0.879, -11.461], [7.692, 5.355, -11.378], [3.328, 6.629, -11.383], [3.722, 11.644, -11.207], [0.254, 10.412, -9.639], [4.122, 4.582, -9.591], [2.194, 8.639, -9.452], [6.047, 2.85, -9.417], [6.455, 9.028, -9.394], [2.057, 3.099, -9.365], [4.203, 10.254, -9.184], [8.165, 4.356, -9.178], [0.054, 11.755, -7.407], [6.238, 7.433, -7.364], [4.184, 5.857, -7.351], [2.091, 1.515, -7.341], [6.283, 1.443, -7.283], [2.096, 7.327, -7.263], [4.173, 0.05, -7.22], [8.306, 5.979, -7.218], [2.087, 2.952, -5.218], [2.087, 8.855, -5.218], [6.262, 2.952, -5.218], [6.262, 8.855, -5.218], [0.0, 10.331, -5.218], [0.0, 4.428, -5.218], [4.174, 10.331, -5.218], [4.174, 4.428, -5.218], [4.174, 5.904, -3.131], [4.174, 0.0, -3.131], [0.0, 5.904, -3.131], [0.0, 0.0, -3.131], [2.087, 1.476, -3.131], [2.087, 7.38, -3.131], [6.262, 1.476, -3.131], [6.262, 7.38, -3.131], [6.262, 8.855, -1.044], [6.262, 2.952, -1.044], [2.087, 8.855, -1.044], [2.087, 2.952, -1.044], [4.174, 4.428, -1.044], [4.174, 10.331, -1.044], [0.0, 4.428, -1.044], [0.0, 10.331, -1.044], [0.0, 0.0, 1.044], [0.0, 5.904, 1.044], [4.174, 0.0, 1.044], [4.174, 5.904, 1.044], [6.262, 7.38, 1.044], [6.262, 1.476, 1.044], [2.087, 7.38, 1.044], [2.087, 1.476, 1.044], [2.087, 2.952, 3.131], [2.087, 8.855, 3.131], [6.262, 2.952, 3.131], [6.262, 8.855, 3.131], [0.0, 10.331, 3.131], [0.0, 4.428, 3.131], [4.174, 10.331, 3.131], [4.174, 4.428, 3.131], [4.174, 5.904, 5.218], [4.174, 0.0, 5.218], [0.0, 5.904, 5.218], [0.0, 0.0, 5.218], [2.087, 1.476, 5.218], [2.087, 7.38, 5.218], [6.262, 1.476, 5.218], [6.262, 7.38, 5.218], [0.002, 4.287, 7.198], [2.131, 2.93, 7.263], [6.23, 2.907, 7.279], [6.291, 8.926, 7.279], [4.196, 4.42, 7.29], [2.044, 8.927, 7.3], [8.337, 10.443, 7.396], [4.168, 10.371, 7.408], [4.218, 6.062, 9.228], [1.978, 7.239, 9.235], [6.446, 7.311, 9.241], [8.337, 5.615, 9.308], [2.136, 1.549, 9.377], [6.242, 1.57, 9.429], [0.036, 0.055, 9.591], [4.228, 11.76, 9.643], [2.057, 3.011, 11.471], [4.81, 9.564, 11.498], [5.75, 3.033, 11.511], [1.147, 10.268, 11.558], [6.969, 7.957, 11.695], [4.205, 5.394, 11.701], [1.863, 7.572, 11.748], [8.161, 4.656, 11.858], [7.462, 0.172, 12.445], [3.893, 0.434, 12.458], [4.43, 7.577, 13.056], [3.031, 9.887, 13.074], [6.149, 5.526, 13.157], [1.507, 0.293, 13.174], [8.114, 2.442, 13.273], [5.874, 10.37, 13.574], [0.134, 9.394, 13.633], [0.264, 6.318, 13.738], [2.925, 5.251, 13.741], [5.72, 1.392, 13.873], [3.117, 2.45, 13.948], [6.514, 7.833, 14.668], [2.286, 7.85, 14.703], [5.115, 3.862, 14.874], [0.964, 3.974, 14.965], [7.856, 11.812, 14.906], [3.701, 11.741, 14.916], [4.365, 6.314, 15.602], [4.441, 9.295, 15.585], [1.558, 10.303, 15.618], [1.628, 1.515, 15.706], [7.21, 5.404, 15.722], [7.172, 2.438, 15.79], [0.222, 7.853, 16.495], [3.031, 3.933, 16.635], [5.779, 11.774, 16.6], [7.153, 9.791, 16.53], [1.651, 5.922, 16.585], [4.393, 1.941, 16.614], [2.973, 11.279, 17.448], [5.794, 7.338, 17.386], [0.22, 3.43, 17.528], [0.224, 0.485, 17.474], [3.013, 8.344, 17.374], [5.803, 4.415, 17.496], [5.07, 9.796, 18.301], [7.888, 5.896, 18.353], [2.32, 1.951, 18.373], [0.909, 9.8, 18.296], [3.718, 5.901, 18.352], [6.479, 1.952, 18.396], [7.176, 8.343, 19.189], [1.632, 4.424, 19.276], [4.394, 0.457, 19.227], [7.172, 11.279, 19.188], [1.616, 7.357, 19.214], [4.395, 3.432, 19.281], [5.786, 5.872, 20.139], [0.239, 1.965, 20.152], [2.992, 9.805, 20.088], [4.395, 7.84, 20.1], [7.189, 3.925, 20.186], [1.613, 11.776, 20.1], [0.231, 9.318, 20.976], [3.011, 5.373, 21.06], [5.769, 1.472, 21.043], [5.78, 10.303, 20.963], [0.227, 6.366, 21.025], [3.009, 2.458, 21.064], [2.308, 7.847, 21.881], [5.104, 3.928, 21.978], [7.893, 11.789, 21.824], [6.486, 7.818, 21.866], [0.902, 3.912, 21.984], [3.664, 11.783, 21.873]]}, "structure_relaxed_in_r2scan": {"lattice_angstrom": [[8.349, 0.0, 0.0], [0.0, 11.807, 0.0], [0.835, -3.936, 38.498]], "species": ["Mo", "Mo", "Mo", "Mo", "Mo", "Mo", "Mo", "Mo", "Mo", "Mo", "Mo", "Mo", "Mo", "Mo", "Mo", "Mo", "Mo", "Mo", "P", "Ga", "Ga", "Ga", "Ga", "Ga", "P", "Mo", "P", "P", "In", "In", "In", "In", "P", "P", "In", "In", "In", "In", "P", "P", "In", "P", "In", "P", "P", "P", "In", "In", "In", "In", "In", "In", "P", "P", "P", "P", "In", "In", "In", "In", "P", "P", "P", "P", "In", "In", "In", "In", "P", "P", "P", "P", "In", "In", "In", "In", "P", "P", "P", "P", "In", "In", "In", "In", "P", "P", "P", "P", "In", "In", "In", "In", "P", "P", "P", "P", "P", "In", "In", "In", "P", "In", "P", "P", "In", "P", "P", "In", "P", "P", "In", "In", "In", "P", "In", "P", "In", "P", "In", "P", "P", "P", "Mo", "Mo", "Mo", "Mo", "Mo", "Mo", "Mo", "Mo", "Mo", "Mo", "Mo", "Ga", "Ga", "Ga", "Ga", "Ga", "Ga", "Mo", "Mo", "Mo", "Mo", "Mo", "Mo", "Mo", "Mo", "Mo", "Mo", "Mo", "Mo", "Mo", "Mo", "Mo", "Mo", "Mo", "Mo", "Ga", "Ga", "Ga", "Ga", "Ga", "Ga", "Mo", "Mo", "Mo", "Mo", "Mo", "Mo", "Mo", "Mo", "Mo", "Mo", "Mo", "Mo", "Mo", "Mo", "Mo", "Mo", "Mo", "Mo", "Ga", "Ga", "Ga", "Ga", "Ga", "Ga"], "cartesian_positions_angstrom": [[3.54, 1.44, -15.794], [0.758, 5.372, -15.635], [3.585, 10.356, -15.608], [6.353, 6.372, -15.61], [0.857, 2.453, -15.622], [6.333, 9.313, -15.564], [4.926, 3.917, -14.965], [6.379, 1.951, -14.947], [7.738, 11.792, -14.874], [0.77, 9.85, -14.791], [3.558, 5.882, -14.768], [2.16, 7.852, -14.766], [7.585, 4.279, -13.981], [2.123, 0.446, -13.902], [5.012, 11.508, -13.845], [4.91, 8.202, -13.808], [7.773, 7.39, -13.723], [2.296, 3.28, -13.752], [4.331, 1.986, -13.538], [1.457, 5.722, -13.115], [5.557, 5.63, -13.049], [3.008, 9.786, -13.06], [8.307, 1.977, -13.061], [6.876, 9.914, -12.975], [0.842, 8.866, -12.511], [0.609, 11.225, -12.118], [6.152, 7.688, -11.706], [1.874, 1.721, -11.619], [6.504, 0.755, -11.4], [7.757, 5.345, -11.415], [3.315, 6.627, -11.282], [3.711, 11.661, -11.25], [0.207, 10.423, -9.627], [4.124, 4.571, -9.596], [2.139, 8.674, -9.416], [6.073, 2.816, -9.48], [6.419, 9.017, -9.41], [2.064, 3.104, -9.358], [4.168, 10.263, -9.22], [8.174, 4.348, -9.207], [0.026, 11.766, -7.396], [6.224, 7.433, -7.366], [4.173, 5.849, -7.362], [2.08, 1.507, -7.342], [6.268, 1.464, -7.286], [2.078, 7.321, -7.25], [4.171, 0.049, -7.235], [8.289, 5.964, -7.236], [2.087, 2.952, -5.218], [2.087, 8.855, -5.218], [6.262, 2.952, -5.218], [6.262, 8.855, -5.218], [0.0, 10.331, -5.218], [0.0, 4.428, -5.218], [4.174, 10.331, -5.218], [4.174, 4.428, -5.218], [4.174, 5.904, -3.131], [4.174, 0.0, -3.131], [0.0, 5.904, -3.131], [0.0, 0.0, -3.131], [2.087, 1.476, -3.131], [2.087, 7.38, -3.131], [6.262, 1.476, -3.131], [6.262, 7.38, -3.131], [6.262, 8.855, -1.044], [6.262, 2.952, -1.044], [2.087, 8.855, -1.044], [2.087, 2.952, -1.044], [4.174, 4.428, -1.044], [4.174, 10.331, -1.044], [0.0, 4.428, -1.044], [0.0, 10.331, -1.044], [0.0, 0.0, 1.044], [0.0, 5.904, 1.044], [4.174, 0.0, 1.044], [4.174, 5.904, 1.044], [6.262, 7.38, 1.044], [6.262, 1.476, 1.044], [2.087, 7.38, 1.044], [2.087, 1.476, 1.044], [2.087, 2.952, 3.131], [2.087, 8.855, 3.131], [6.262, 2.952, 3.131], [6.262, 8.855, 3.131], [0.0, 10.331, 3.131], [0.0, 4.428, 3.131], [4.174, 10.331, 3.131], [4.174, 4.428, 3.131], [4.174, 5.904, 5.218], [4.174, 0.0, 5.218], [0.0, 5.904, 5.218], [0.0, 0.0, 5.218], [2.087, 1.476, 5.218], [2.087, 7.38, 5.218], [6.262, 1.476, 5.218], [6.262, 7.38, 5.218], [0.004, 4.281, 7.18], [2.131, 2.923, 7.273], [6.222, 2.926, 7.27], [6.29, 8.918, 7.296], [4.185, 4.428, 7.291], [2.034, 8.93, 7.317], [8.324, 10.449, 7.401], [4.163, 10.37, 7.415], [4.245, 6.081, 9.224], [1.989, 7.228, 9.247], [6.487, 7.302, 9.27], [8.368, 5.597, 9.294], [2.091, 1.526, 9.368], [6.193, 1.609, 9.414], [-0.04, 0.07, 9.617], [4.207, 11.777, 9.656], [2.083, 2.968, 11.456], [4.82, 9.559, 11.498], [5.809, 3.048, 11.521], [1.186, 10.21, 11.504], [6.98, 7.992, 11.705], [4.183, 5.416, 11.692], [1.888, 7.554, 11.762], [8.191, 4.645, 11.823], [7.54, 0.004, 12.395], [3.985, 0.432, 12.397], [4.441, 7.566, 13.062], [3.022, 9.882, 13.109], [6.161, 5.514, 13.144], [1.572, 0.265, 13.18], [8.143, 2.347, 13.24], [5.78, 10.407, 13.619], [0.139, 9.49, 13.641], [0.231, 6.298, 13.705], [2.945, 5.3, 13.782], [5.8, 1.4, 13.891], [3.12, 2.394, 13.928], [6.521, 7.852, 14.695], [2.272, 7.847, 14.724], [5.083, 3.882, 14.873], [0.974, 3.955, 14.919], [7.882, 11.819, 14.918], [3.709, 11.758, 14.92], [4.363, 6.335, 15.616], [4.437, 9.307, 15.61], [1.578, 10.296, 15.634], [1.645, 1.52, 15.718], [7.212, 5.402, 15.702], [7.168, 2.445, 15.775], [0.22, 7.856, 16.506], [3.02, 3.929, 16.633], [5.784, 11.781, 16.59], [7.169, 9.814, 16.561], [1.639, 5.916, 16.589], [4.401, 1.948, 16.63], [2.997, 11.294, 17.458], [5.808, 7.354, 17.394], [0.235, 3.431, 17.505], [0.228, 0.487, 17.484], [3.012, 8.336, 17.389], [5.805, 4.418, 17.483], [5.08, 9.802, 18.327], [7.896, 5.904, 18.364], [2.324, 1.959, 18.403], [0.92, 9.799, 18.321], [3.719, 5.898, 18.356], [6.49, 1.955, 18.4], [7.178, 8.35, 19.218], [1.628, 4.425, 19.295], [4.408, 0.466, 19.253], [7.199, 11.294, 19.229], [1.624, 7.366, 19.25], [4.409, 3.442, 19.294], [5.792, 5.886, 20.142], [0.239, 1.972, 20.176], [3.002, 9.822, 20.113], [4.397, 7.842, 20.107], [7.189, 3.928, 20.169], [1.623, 11.786, 20.125], [0.227, 9.326, 21.004], [3.018, 5.388, 21.053], [5.792, 1.477, 21.047], [5.785, 10.313, 20.977], [0.227, 6.369, 21.035], [3.012, 2.468, 21.053], [2.311, 7.848, 21.891], [5.11, 3.938, 21.974], [7.914, 11.8, 21.854], [6.475, 7.822, 21.88], [0.899, 3.912, 21.987], [3.67, 11.805, 21.886]]}}], "notes_on_the_results": {"notes": ["in 1 of its 2 cells the two crystals have mixed, so the interface isn't abrupt: the barrier there is that of the mixed layer found, and not of the contact's own crystal and face, and the interface energy includes the heat of that reaction, as far as this thin cell and short search let it go", "the search could add or remove atoms at the chemical potentials given, as if from a reservoir, and the interface energy includes what that gained; had the two crystals been their only source, with pure elements left over, the same cells would give 1.38 J/m², or less if those elements reacted in turn"]}, "run_times": ["structure search with the learned potential PET-MAD, 2 runs (133 to 187 atoms): 999 to 1,215 s each on 16 vCPUs (AMD EPYC).", "r²SCAN relaxation in our DFT code, 2 runs (133 to 187 atoms): 213 to 391 s each on 16 vCPUs (AMD EPYC).", "r²SCAN single point in our DFT code (133 atoms): 1,034 s on 16 vCPUs (AMD EPYC).", "r²SCAN single point in our DFT code (187 atoms): 118 s on 60 vCPUs (AMD EPYC)."]}